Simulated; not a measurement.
{"formula": "Ca4Sn2N", "space_group": "I4_1/amd", "property": "relaxed structure and formation energy", "method": {"name": "r²SCAN", "program": "dft", "known_error": "On alloys and other crystals with few anions or none in our tests, it missed measured formation enthalpies by 0.05 eV per atom and volumes by 1.5% on average. Its competing phases and elements may have used any of our builds. Put on one zero, their energies agreed within 0.13 meV per atom in nine of ten, but about one magnetic run in fifty ended in another state."}, "notes": ["A learned potential took the relaxation's first steps, and DFT finished it. No distortion of lower symmetry was looked for, except any that an order of spins or orbitals brings, so the crystal may be unstable against one.", "The values with spin–orbit coupling rest on a further run, with no atom moved. All the others leave it out.", "The hull is built from a list of measured and predicted phases of these elements, in the same method. Most of those were relaxed by a learned potential and then loosely by DFT, which in a few left the potential's cell as it was.", "The states at the Fermi level are averaged over about 0.1 eV.", "A label such as Ca1 counts that element's sites, in the structure's order.", "The formation energy is relative to fcc Ca, grey Sn and N₂ molecules.", "Our list of phases has no other structure of this formula, so none was compared."], "structure": {"origin_choice": 2, "cell": {"a": 4.874, "c": 28.936}, "sites": [["Ca", "8e", 0, 0.25, 0.1226], ["Ca", "8e", 0, 0.25, 0.7931], ["Sn", "8e", 0, 0.25, 0.2894], ["N", "4a", 0, 0.75, 0.125]], "relaxed_in": "r²SCAN", "before_relaxation": {"source": "a calculated one, made by putting other elements into a structure from the Materials Project or the Crystallography Open Database and relaxing it with the learned potential PET-OMat", "space_group": "I4_1/amd", "origin_choice": 2, "cell": {"a": 4.909, "c": 29.001}, "sites": [["Ca", "8e", 0, 0.25, 0.1219], ["Ca", "8e", 0, 0.25, 0.7929], ["Sn", "8e", 0, 0.25, 0.2888], ["N", "4a", 0, 0.75, 0.125]]}}, "values": {"formation_energy_eV_per_atom": -0.856, "energy_above_hull_meV_per_atom": 68, "cohesive_energy_eV_per_atom": 3.66, "band_gap_eV": 0.0, "states_at_fermi_level_per_eV_per_atom": 0.49, "unenhanced_sommerfeld_coefficient_mJ_per_K2_per_mol_of_atoms": 1.15, "density_g_per_cm3": 3.98, "volume_Å3_per_atom": 24.55, "magnetic_order": "none", "formation_energy_with_spin_orbit_eV_per_atom": -0.857, "band_gap_with_spin_orbit_eV": 0.0, "states_at_fermi_level_with_spin_orbit_per_eV_per_atom": 0.49, "dimensions_of_bonding": 3, "is_polar": false, "nearest_neighbours_Å": {"Ca–N": 2.37, "Sn–Sn": 3.34}, "neighbours": {"Ca1": "2 N at 2.44 Å (177° apart), 8 Ca (2 at 3.35 and 6 at 3.45 Å) and 4 Sn (2 at 3.43 and 2 at 3.52 Å)", "Ca2": "1 N at 2.37 Å, 6 Ca (2 at 3.35, 2 at 3.45 and 2 at 3.49 Å) and 6 Sn (2 at 3.41 and 4 at 3.45 Å)", "Sn": "2 Sn at 3.34 Å and 10 Ca at 3.41 to 3.52 Å", "N": "6 Ca (2 at 2.37 and 4 at 2.44 Å) [NCa₆ octahedron]"}, "lowest_mixture_of_other_formulas": [{"formula": "Ca7Sn3N2", "space_group": "Cmmm", "share_of_atoms": 0.857, "formation_energy_eV_per_atom": -0.953, "structure_is_from": "Alexandria"}, {"formula": "CaSn", "space_group": "Cmcm", "share_of_atoms": 0.143, "formation_energy_eV_per_atom": -0.75, "structure_is_from": "the Materials Project"}], "energy_above_that_mixture_meV_per_atom": 68}, "notes_on_the_results": {"notes": ["No lower state came from starting with parallel or opposed spins. The first, coarse run had moments, which died in the relaxation."]}, "run_times": {"relaxation_and_ground_state": ["The learned potential PET-MAD, first guess at the structure, which DFT may not use (14 atoms): 11 s on 4 vCPUs (Intel Xeon).", "r²SCAN single point, 8 runs (14 atoms): from 12 s (25 k-points, spin-polarised) to 54 s (100 k-points, spin-polarised, light settings) on 4 vCPUs (AMD EPYC), summing to 3.2 min.", "r²SCAN single point, 3 runs (spin-polarised, light settings): from 11 s (14 atoms, 100 k-points) to 29 s (28 atoms, 64 k-points) on 16 vCPUs (AMD EPYC), summing to 69 s.", "r²SCAN relaxation, 2 runs (14 atoms, 128 k-points, spin-polarised, 5 steps): 22 to 24 s each on 16 vCPUs (AMD EPYC).", "r²SCAN single point with band energies (14 atoms, 128 k-points, bands at 91 k-points): 14 s on 16 vCPUs (AMD EPYC).", "r²SCAN single point with density of states (14 atoms, 49 k-points, 392-point k-mesh for the density of states): 26 s on 4 vCPUs (AMD EPYC).", "r²SCAN+SOC single point with density of states (14 atoms, 49 k-points, 392-point k-mesh for the density of states): 25 s on 16 vCPUs (AMD EPYC).", "Together these used 56 vCPU-minutes."]}}